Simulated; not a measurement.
{"formula": "MgZn3Se4", "space_group": "P-43m", "property": "a dopant's or impurity's charge states, levels and formation energy", "of": {"defect": "Au on Mg's site"}, "series": ["Guests on Mg's site in MgZn3Se4 (P-43m)", "Au on Mg's site in different crystals"], "results": {"r²SCAN": {"method": {"name": "r²SCAN supercell at one k-point, searched from several starting structures in PBEsol, corrected for its size, and set against HSE06's band edges, with the energies of the states that are stable or nearly so from a larger supercell of 96 atoms", "program": "VASP 6.6.1 for the supercells and the alignment of the band edges, and our DFT code for the host's permittivities, gap in HSE06 and competing phases, with our own scripts for the search, the relaxations and the size correction", "known_error": "As it's run here, against 33 measured levels of 4d and 5d metals on a site (21 in Si or Ge), this method was 0.18 eV off on average, or 14% of the gap (35% at worst), and mostly too high, where guessing mid-gap is 26% off. Any that it didn't find in the gap (5) count as at its edge. That passed our mark. As it's run here, 23 levels of single acceptors were 0.20 eV from measured ones on average, or 48% of their mean depth, and mostly too deep. It gave no value for 1 more, which may be the harder ones. The tests of the method as it's run here weren't blind: the calculation, and our rules for which values count, were refined after results on those cases had been seen, though nothing was fitted to them. With earlier builds and no larger supercell, a blind test missed our pass mark on 15 acceptors, whose depths were 0.20 eV from measured ones on average (75% of the mean depth), and mostly too large. Localised holes have come out as much as 0.8 eV too deep, which for Zn in Ga₂O₃ was 108% of the measured depth. Formation energies were checked only for 8 interstitial 3d metals in Si, and were 0.43 eV (16%) from measured ones on average, and mostly too low.", "formation_energies": "They are VASP's, all shifted by under 0.01 eV, which is our DFT code's difference from it on single points at a charge of −1, each with its own elements. That is because VASP's PAW files here are lighter."}, "values": {"host_band_gap_in_HSE06_eV": 2.64, "stable_charges": [1, 0, -1], "transition_levels": [{"charges": "+1/0", "above_valence_band_eV": null, "below_conduction_band_eV": null}, {"charges": "0/-1", "rests_on": "the carrier's orbital in the distorted cell without it, which avoids self-interaction", "above_valence_band_eV": 1.2, "below_conduction_band_eV": 1.43, "kind": "hole localised at the defect"}], "formation_energy_with_fermi_level_at_valence_band_top_eV": {"+2": 0.77, "+1": 0.71, "0": 1.08, "-1": 2.28}, "formation_energy_with_fermi_level_in_mid_gap_eV": 0.96, "growth_for_these_energies": {"favours_the_defect": "most", "chemical_potentials_from_elements_at_0_K_eV": {"Au": 0.0, "Mg": -2.68}, "in_equilibrium_with": ["the phases into which the crystal would decompose, in its place", "solid AuSe from the Materials Project", "solid MgSe from the Materials Project"]}, "unpaired_electrons": {"+1": null, "0": 1, "-1": 0}}, "bader_charges": {"method": "Bader's partition of r²SCAN's density in our DFT code, on VASP's structures and spins, in units of e. They are usually much smaller than formal charges.", "by_the_cell's_charge": {"+1": {"guest": 0.16, "atom_that_it_replaces": 1.64, "nearest_neighbours": [{"element": "Se", "count": 4, "mean_charge": -0.59, "in_the_perfect_crystal": -1.04}]}, "−1": {"guest": -0.01, "atom_that_it_replaces": 1.64, "nearest_neighbours": [{"element": "Se", "count": 4, "mean_charge": -0.74, "in_the_perfect_crystal": -1.04}]}}}, "second_code": {"method": "Our DFT code repeated the stable states in r²SCAN as single points on VASP's structures and spins, with its own PAW files and its own energies of the elements. It then searched each for a lower electronic state, with the spin free and the atoms held. The structures, the band edges, any change in a larger supercell and any hydrogen-like estimate are taken from the first calculation, so those aren't checked. For a localised carrier only the closed shell at its structure was repeated, since its energy is taken from that.", "levels_above_valence_band": {"(0/−1)": {"VASP_eV": 1.2, "dft_eV": 1.2, "difference_as_percent_of_the_gap": -0.2}}, "formation_energy_from_the_elements_in_mid_gap": {"VASP_eV": 3.64, "dft_eV": 3.64, "difference_as_percent": 0.0}, "search_by_charge": {"+1": "It found no state more than 0.05 eV lower.", "−1": "It found no state more than 0.05 eV lower."}}}, "HSE06": {"method": {"name": "HSE06 supercell at one k-point, with the atoms relaxed from where r²SCAN left them after a search in PBEsol, and corrected for its size, with r²SCAN's changes of energy in a larger supercell of 96 atoms", "program": "Our DFT code, after the semilocal runs in VASP 6.6.1, with our own scripts for the search, the relaxations and the size correction", "known_error": "As it's run here, against 33 measured levels of 4d and 5d metals on a site (21 in Si or Ge), this method was 0.12 eV off on average, or 10% of the gap (32% at worst), and mostly too high, where guessing mid-gap is 26% off. Any that it didn't find in the gap (6) count as at its edge. That passed our mark. As it's run here, 22 levels of single acceptors were 0.12 eV from measured ones on average, or 29% of their mean depth. It gave no value for 2 more, which may be the harder ones. The tests of the method as it's run here weren't blind: the calculation, and our rules for which values count, were refined after results on those cases had been seen, though nothing was fitted to them. It usually binds a localised hole less deeply than the study in r²SCAN does."}, "values": {"host_band_gap_eV": 2.64, "stable_charges": [1, 0, -1], "transition_levels": [{"charges": "+1/0", "above_valence_band_eV": 0.37, "below_conduction_band_eV": 2.27}, {"charges": "0/-1", "above_valence_band_eV": 0.91, "below_conduction_band_eV": 1.73}], "capture_of_a_carrier": {"charge_before": 0, "captures": "electron", "zero_phonon_line_eV": 1.73, "relaxation_energy_eV": 0.29, "mean_phonon_energy_meV": 20, "huang_rhys_factor": 14.2, "classical_barrier_to_nonradiative_capture_eV": 1.8, "emission_peak_if_radiative_eV": 1.44, "emission_width_at_300_K_eV": 0.29}}}, "DD-RSH-CAM": {"method": {"name": "DD-RSH-CAM supercell at one k-point, with the atoms relaxed from where r²SCAN left them after a search in PBEsol, and corrected for its size, with r²SCAN's changes of energy in a larger supercell of 96 atoms", "program": "Our DFT code, after the semilocal runs in VASP 6.6.1, with our own scripts for the search, the relaxations and the size correction", "known_error": "As it's run here, against 31 measured levels of 4d and 5d metals on a site (21 in Si or Ge), this method was 0.17 eV off on average, or 13% of the gap (32% at worst), and mostly too high, where guessing mid-gap is 25% off. Any that it didn't find in the gap (6) count as at its edge. That passed our mark. It gave no value for 2 more. As it's run here, 20 levels of single acceptors were 0.53 eV from measured ones on average, or 122% of their mean depth, and mostly too deep. We count that as a miss. It gave no value for 4 more, which may be the harder ones. The tests of the method as it's run here weren't blind: the calculation, and our rules for which values count, were refined after results on those cases had been seen, though nothing was fitted to them. Localised holes have come out over 1 eV too deep, which for Li in MgO is over 150% of the measured depth."}, "values": {"host_band_gap_eV": 3.37, "stable_charges": [1, 0, -1], "transition_levels": [{"charges": "+1/0", "above_valence_band_eV": 0.63, "below_conduction_band_eV": 2.74}, {"charges": "0/-1", "above_valence_band_eV": 1.17, "below_conduction_band_eV": 2.2}], "capture_of_a_carrier": {"charge_before": 0, "captures": "electron", "zero_phonon_line_eV": 2.2, "relaxation_energy_eV": 0.31, "mean_phonon_energy_meV": 21, "huang_rhys_factor": 14.5, "classical_barrier_to_nonradiative_capture_eV": 2.91, "emission_peak_if_radiative_eV": 1.89, "emission_width_at_300_K_eV": 0.31}}}}, "agreement": "The functionals r²SCAN, HSE06 and DD-RSH-CAM agree that this defect can turn positive (a donor level) or negative (an acceptor level), and that it is stable at a charge of +1, 0 and −1. A level counts here however deep it is, and needn't dope the crystal. Of the levels that can be compared, (0/−1) differs most: r²SCAN, HSE06 and DD-RSH-CAM put it 45%, 34% and 35% of the way up their gaps, and differ by 11% of the gap. Levels that aren't settled in r²SCAN are left out of this comparison, and may differ more. These results aren't independent: the hybrids start from r²SCAN's structures and spins, or from each other's, and try no other charge, and r²SCAN takes HSE06's band edges.", "formation_energy_from_the_elements_in_mid_gap": {"about": "The guest comes from its element at 0 K, and any atom that it replaces returns to its own, so no compound limits their chemical potentials. The Fermi level is in the middle of HSE06's gap, and each method has its own lowest charge there. The elements have r²SCAN's structures and magnetic orders in each method, but for weak moments and moves worth under 0.05 eV, and any change that r²SCAN found in a larger supercell is added in each. Unless it's noted otherwise, the r²SCAN and rev-vdW-DF2 values are VASP's, shifted by our DFT code's difference from it on single points in r²SCAN. The HSE06 value comes from the same code and supercells as its levels, with no dispersion forces. The rev-vdW-DF2 value comes from single points in VASP on r²SCAN's structures and spins, at each charge within 0.5 eV of the lowest in r²SCAN. HSE06's and rev-vdW-DF2's formation energies haven't been checked against measurements.", "r²SCAN": {"program": "VASP, shifted towards our DFT code", "charge": -1, "energy_eV": 3.64}, "HSE06": {"program": "our DFT code", "charge": -1, "energy_eV": 3.42, "by_charge_with_fermi_level_at_valence_band_top_eV": {"+1": 3.46, "0": 3.83, "−1": 4.74}}, "rev-vdW-DF2": {"program": "VASP, shifted towards our DFT code", "charge": -1, "energy_eV": 3.44}, "agreement": {"on_the_sign": "they agree", "spread_eV": 0.22, "spread_as_percent_of_the_mean_size": 6}}, "explaining_quantities": {"about": "These are for the first supercell, and the charges that came out stable, except those whose energy is only an estimate. Each functional relaxes from the last one's structure, and stops once it's predicted to gain under 8 meV more (16 in r²SCAN, after its first step), so distances may be a few hundredths of an Å off its own minimum, or still the last one's. One k-point can split bonds that should be equal, by as much as 6% for a soft centre in a narrow gap, and so a splitting of that size doesn't show a real distortion. A guest's move off its site may be false too. Orbitals are Kohn–Sham ones at the supercell's one k-point, which misses the band edges, and count from that functional's own valence-band top with no correction for the cell's charge, so they aren't transition levels. The nearest atoms needn't all be bonded.", "host_band_edges_on_r²SCAN's_structure_with_the_mean_potentials_aligned": {"r²SCAN": {"valence_band_top_eV": 0.0, "conduction_band_bottom_eV": 2.12}, "HSE06": {"valence_band_top_eV": -0.35, "conduction_band_bottom_eV": 2.29}}, "host_static_permittivity_in_r²SCAN_principal_values": [8.8, 8.8, 8.8], "r²SCAN": {"moments_and_shares": "within VASP's atomic spheres", "nearest_atoms_of_the_replaced_atom_Å": {"Se": [2.54, 2.54, 2.54, 2.54]}, "by_charge": {"+1": {"is_settled": false, "nearest_atoms_Å": {"Se": [2.52, 2.53, 2.62, 2.63]}, "guest_off_its_site_Å": 0.21, "largest_move_of_a_host_atom_Å": 0.16, "the_cell's_moment_μB": 2, "moment_on_the_guest_μB": 0.39, "highest_filled_orbital": {"eV": -0.16, "percent_on_the_guest": 21}, "lowest_empty_orbital": {"eV": 0.18, "percent_on_the_guest": 29}}, "0": {"nearest_atoms_Å": {"Se": [2.56, 2.56, 2.57, 2.57]}, "guest_off_its_site_Å": 0.02, "largest_move_of_a_host_atom_Å": 0.11, "percent_of_the_trapped_carrier_on_the_guest": 44}, "-1": {"nearest_atoms_Å": {"Se": [2.58, 2.6, 2.6, 2.61]}, "guest_off_its_site_Å": 0.03, "largest_move_of_a_host_atom_Å": 0.07, "the_cell's_moment_μB": 0, "highest_filled_orbital": {"eV": 0.64, "percent_on_the_guest": 43}, "lowest_empty_orbital": {"eV": 3.67, "percent_on_the_guest": 0}}}}, "HSE06": {"moments_and_shares": "Hirshfeld's and Voronoi's, in our DFT code", "nearest_atoms_of_the_replaced_atom_Å": {"Se": [2.54, 2.54, 2.54, 2.54]}, "by_charge": {"+1": {"nearest_atoms_Å": {"Se": [2.49, 2.5, 2.61, 2.61]}, "guest_off_its_site_Å": 0.24, "largest_move_of_a_host_atom_Å": 0.15, "the_cell's_moment_μB": 2, "moment_on_the_guest_μB": 0.47, "highest_filled_orbital": {"eV": -0.22, "percent_on_the_guest": 14}, "lowest_empty_orbital": {"eV": 0.63, "percent_on_the_guest": 23}}, "0": {"nearest_atoms_Å": {"Se": [2.54, 2.54, 2.57, 2.57]}, "guest_off_its_site_Å": 0.06, "largest_move_of_a_host_atom_Å": 0.12, "the_cell's_moment_μB": 1, "moment_on_the_guest_μB": 0.3, "highest_filled_orbital": {"eV": 0.14, "percent_on_the_guest": 21}, "lowest_empty_orbital": {"eV": 1.01, "percent_on_the_guest": 30}}, "-1": {"nearest_atoms_Å": {"Se": [2.55, 2.56, 2.57, 2.57]}, "guest_off_its_site_Å": 0.03, "largest_move_of_a_host_atom_Å": 0.04, "the_cell's_moment_μB": 0, "highest_filled_orbital": {"eV": 0.55, "percent_on_the_guest": 29}, "lowest_empty_orbital": {"eV": 4.24, "percent_on_the_guest": 0}}}}, "DD-RSH-CAM": {"moments_and_shares": "Hirshfeld's and Voronoi's, in our DFT code", "nearest_atoms_of_the_replaced_atom_Å": {"Se": [2.53, 2.53, 2.53, 2.53]}, "by_charge": {"+1": {"nearest_atoms_Å": {"Se": [2.47, 2.48, 2.6, 2.6]}, "guest_off_its_site_Å": 0.24, "largest_move_of_a_host_atom_Å": 0.15, "the_cell's_moment_μB": 2, "moment_on_the_guest_μB": 0.45, "highest_filled_orbital": {"eV": -0.22, "percent_on_the_guest": 12}, "lowest_empty_orbital": {"eV": 1.15, "percent_on_the_guest": 21}}, "0": {"nearest_atoms_Å": {"Se": [2.53, 2.53, 2.56, 2.56]}, "guest_off_its_site_Å": 0.06, "largest_move_of_a_host_atom_Å": 0.13, "the_cell's_moment_μB": 1, "moment_on_the_guest_μB": 0.3, "highest_filled_orbital": {"eV": 0.16, "percent_on_the_guest": 18}, "lowest_empty_orbital": {"eV": 1.53, "percent_on_the_guest": 29}}, "-1": {"no_atom_moved_in_this_functional": true, "nearest_atoms_Å": {"Se": [2.57, 2.59, 2.59, 2.59]}, "guest_off_its_site_Å": 0.03, "largest_move_of_a_host_atom_Å": 0.07, "the_cell's_moment_μB": 0, "highest_filled_orbital": {"eV": 0.54, "percent_on_the_guest": 25}, "lowest_empty_orbital": {"eV": 4.97, "percent_on_the_guest": 0}}}}}, "structure": {"host": {"relaxed_in": "r²SCAN", "relaxed_by": "our DFT code", "cell": {"a": 5.738}, "sites": [["Mg", "1a", 0, 0, 0], ["Zn", "3c", 0, 0.5, 0.5], ["Se", "4e", 0.2562, 0.2562, 0.2562]], "starting_structure": "an ordered model of a disordered alloy, made by putting other elements into a structure from the Materials Project or the Crystallography Open Database and relaxing it with the learned potential PET-OMat"}, "defect_in_r²SCAN": {"supercell_vectors_Å": [[-5.738, -5.738, 5.738], [-5.738, 5.738, 5.738], [-5.738, 0.0, -11.475]], "the_16_nearest_atoms_from_the_guest_by_charge_Å": {"+1, not settled": [["Se", 1.57, -1.22, -1.55], ["Se", -1.58, -1.21, 1.57], ["Se", -1.47, 1.65, -1.42], ["Se", 1.43, 1.65, 1.46], ["Zn", -0.05, -2.62, -2.86], ["Zn", 2.87, -2.62, 0.05], ["Zn", 0.02, -2.62, 2.88], ["Zn", -2.89, -2.62, -0.02], ["Zn", -2.9, 0.17, -2.86], ["Zn", 2.88, 0.17, 2.89], ["Zn", 2.94, 0.26, -2.94], ["Zn", 0.03, 3.06, -2.85], ["Zn", -2.95, 0.27, 2.96], ["Zn", 2.86, 3.07, -0.02], ["Zn", -0.05, 3.06, 2.88], ["Zn", -2.89, 3.07, 0.05]], "0": [["Se", -1.53, -1.37, 1.53], ["Se", 1.53, -1.38, -1.52], ["Se", -1.53, 1.4, -1.52], ["Se", 1.51, 1.41, 1.53], ["Zn", 0.0, -2.79, -2.85], ["Zn", 2.86, -2.79, 0.01], ["Zn", 0.0, -2.79, 2.86], ["Zn", -2.86, -2.79, -0.01], ["Zn", -0.01, 2.82, -2.85], ["Zn", 2.85, 2.82, 0.01], ["Zn", -2.86, 2.82, 0.0], ["Zn", 0.0, 2.82, 2.86], ["Zn", 2.92, -0.01, 2.93], ["Zn", -2.93, -0.02, -2.92], ["Zn", 2.94, 0.02, -2.93], ["Zn", -2.94, 0.03, 2.93]], "-1": [["Se", 1.49, -1.5, -1.48], ["Se", -1.51, 1.51, -1.48], ["Se", -1.5, -1.49, 1.51], ["Se", 1.49, 1.51, 1.53], ["Zn", 2.84, -0.02, -2.83], ["Zn", -0.02, 2.86, -2.83], ["Zn", -2.87, 0.02, -2.83], ["Zn", 2.84, 2.86, 0.04], ["Zn", 0.02, -2.86, -2.84], ["Zn", 2.86, -2.86, 0.0], ["Zn", 2.84, 0.02, 2.88], ["Zn", -2.87, -2.86, 0.05], ["Zn", -2.86, -0.02, 2.87], ["Zn", -2.86, 2.87, 0.01], ["Zn", -0.03, -2.86, 2.88], ["Zn", 0.01, 2.87, 2.88]]}}}, "notes": {"on all the methods": ["Charges from +3 to −1 were calculated, in a supercell of 48 atoms whose images lie 9.9 Å apart. There, at one mean-value k-point, away from Γ, VASP relaxed 50 defect structures with PBEsol, and then, with r²SCAN, the best at each charge that the defect held. A relaxation stops, often at its first step in the second functional, once it is predicted to gain under 4 meV more in the first or 8 meV in the second (16 after its first step), and that gain is counted. One that runs out of steps may have up to 50 meV left. The size correction (after Kumagai and Oba) uses a static permittivity of 8.8. Of the structures in PBEsol, 32 began from random distortions, at charges of +2, +1, 0 and −1. Where PBEsol left other forms near the best there, the lowest few were relaxed in r²SCAN too. That stage found no clearly lower state that is counted.", "Only the nearest neighbours are listed, so longer bonds may be left out.", "Every value leaves out spin–orbit coupling, which in r²SCAN narrows the host's gap by 0.12 eV (6%). It is strong in the 5d shell of Au, so any level or spin that involves that shell is less sure.", "The host was relaxed with its symmetry kept. On a coarser k-mesh that both codes took, VASP's gap with the supercell's PAW files differs from our DFT code's in HSE06 by −0.017 eV (−0.7%), and in DD-RSH-CAM by −0.040 eV (−1.2%).", "DD-RSH-CAM's share of exact exchange comes from the electronic permittivity in r²SCAN, and wasn't made self-consistent. Fitted to the screening in the random-phase approximation on r²SCAN's bands, its inverse range is 1.21 Å⁻¹.", "The search can still miss a lower structure. In 91 settled defects of a random sample, twelve further random starting structures at each charge that they held lowered the least energy at some Fermi level by over 0.1 eV in 11, in r²SCAN's first supercell. The median of those falls was 0.4 eV (17% of the gap), and the largest 1.9 eV. Counting unstable charges too, 27 of 424 states fell by over 0.1 eV. This record's values include no such further random structures.", "To scale any error here, 0.1 eV is 3.8% of this crystal's gap in HSE06. The tests and other runs of ours that the methods' notes cite mostly used earlier builds of the programs."], "on r²SCAN": ["Aligned by the mean electrostatic potential, HSE06's valence-band top lies 0.35 eV below r²SCAN's, and its conduction-band bottom 0.17 eV above r²SCAN's, whose gap is 2.12 eV with the supercell's settings. Unless it is said below, a deep level stays put while those edges move, so its depth changes by that edge's shift.", "With r²SCAN, VASP also relaxed the states that are stable or nearly so in a larger supercell, of 96 atoms whose images lie 14.1 Å apart, and corrected them likewise. That changed their energies by −0.26 eV at +2, −0.12 eV at +1, 0.00 eV at 0, +0.01 eV at 0 with the hole trapped and −0.02 eV at −1. The results include those changes, while the structures and the relaxation that follows a capture are the first cell's. Any other charge takes the change of the nearest one that was repeated without a trapped carrier. Counting from the valence-band top, the first cell alone gave (0/−1) at 1.23 eV.", "The level (+1/0) isn't settled, since if the localised hole comes out too deep, it comes out too near the valence band. The crossing (+1/−1) doesn't depend on that, and lies 0.79 eV above the valence-band top. At the level (0/−1) the hole is localised on a single Au (one with 4 Se neighbours). Its energy is taken from the orbital that it empties, in the distorted cell with that orbital filled, since r²SCAN would spread it out, and moves with the valence-band top from r²SCAN to HSE06.", "At a charge of +1, with two unpaired electrons and 62% of the atoms' spin on one Au and two Se, it has 4 Se at 2.52 to 2.63 Å, where Mg had 4 Se at 2.55 Å. At a charge of −1, it has 4 Se at 2.58 to 2.61 Å, where Mg had 4 Se at 2.55 Å. At a charge of 0 the defect has the localised hole. 44% of its orbital is on one Au, with 38% in all on four Se nearby. The Au's 4 bonds to Se, of 2.58 to 2.61 Å, shorten by 0.03 Å.", "These energies put the crystal 14 meV per atom above its competing phases of other formulas, which is within the functional's error, so it is taken as level with them, which narrows the chemical potentials' range or fixes them.", "The following capture's numbers are only for information, and aren't settled, since the carrier is loosely trapped, and in an earlier test in GaN such a one's emission came out 0.8 eV too low, or 23% of its gap. At a charge of 0 the defect can capture an electron from the conduction-band bottom, which frees 1.44 eV. The atoms then move, by 3.7 amu^½ Å in mass-weighted distance, and give 0.26 eV to phonons, so the emission peaks at 1.17 eV. Of that relaxation, 0.10 eV is the correction for the cell's size, mostly for the ions' polarisation beyond it. The motion and its forces are only those within the cell. By the forces that set off that motion, the phonons' mean energy is 20 meV, and so the Huang–Rhys factor is 13. That makes the band 0.17 eV wide at half its height in the cold, and 0.28 eV at 300 K. The two states' parabolas cross 1.3 eV up, which is the classical barrier to capture without light. Any error in HSE06's gap passes into these energies.", "Where Au has a partly filled d or f shell, its levels are less sure, since r²SCAN misplaces such a shell. The spin isn't settled, since in the first supercell, with no unpaired electrons the charge of +1 lies only about 0.05 eV higher than with two.", "These numbers aren't settled, and are only for information. Counted from the valence-band top, the runs put the level (+1/0) at 0.37 eV.", "With the Fermi level at the valence-band top, the formation energy is 1.78 eV at a charge of +3. By these runs that charge is never stable, and in a larger cell the defect may not keep it.", "With the Fermi level less than 0.36 eV below the conduction-band bottom its energy is below zero, so it would form until it had pushed the Fermi level back.", "In GaN, two holes that spread as far over their neighbours as this one still came out about 0.2 eV too deep, or 6% of its gap, in the larger supercell. HSE06 often makes so wide a gap too narrow, by a few tenths of an eV or, in the widest, by over 2 eV, so levels may lie further from one edge or both than is given, and one just inside the true gap may be missed. The edges' error also passes into the formation energies of charged states, and of those with a shallow or localised carrier.", "The chemical potentials rest on energies at 0 K in r²SCAN, by our DFT code, of the elements, the host and any competing phases, each relaxed within its symmetry and searched for lower magnetic states in small cells. Those phases were picked from lists of known and predicted crystals by earlier calculations and learned potentials' estimates, so one may have been missed. Unmeasured cells that seem to be only the host with a little of the guest weren't counted.", "The formation energy depends only on the difference between the two chemical potentials, and other pairs may give the same."], "on HSE06": ["Our DFT code then relaxed the perfect cell and seven of the defect's structures in HSE06, on the same lattice. The perfect cell's atoms hardly moved. The valence-band top and the gap of 2.64 eV are HSE06's by our DFT code for the crystal's own cell, whose atoms were relaxed likewise, but on a k-mesh and with its symmetry kept. That hardly changed the gap.", "At each structure's end our DFT code searched for a lower electronic state, with the net spin free. The atoms were held in that search, so it can miss a state that is lower only once they have moved. For the states that count it found none more than 0.03 eV lower.", "With r²SCAN, VASP also relaxed the states that are stable or nearly so in a larger supercell, of 96 atoms whose images lie 14.1 Å apart, and corrected them likewise. That changed their energies by −0.26 eV at +2, −0.12 eV at +1, +0.01 eV at 0 and −0.02 eV at −1. HSE06 wasn't run in that cell, and its energies at those charges are given the same changes. Any other charge takes the change of the nearest one that was repeated without a trapped carrier. Where its own hole is spread and not trapped, that state takes the change of the one without it.", "As the Fermi level rises through the gap, the defect's charge goes from +1 to 0, then −1. (+1/0) lies 0.37 eV above the valence-band top and 2.27 eV below the conduction-band bottom. (0/−1) lies 0.91 eV above the valence-band top and 1.73 eV below the conduction-band bottom.", "Counting from the valence-band top, the study from r²SCAN's energies, in the same gap, has (+1/0) unsettled at 0.37 eV; (0/−1) at 1.20 eV. That study's energy at a charge of 0 isn't plain r²SCAN's, whose self-interaction tends to spread a carrier. The trapped hole's energy is taken from its orbital, as calculated in the same structure without that carrier.", "At a charge of +1, with two unpaired electrons and 60% of the atoms' spin on one Au and two Se, it has 4 Se at 2.49 to 2.61 Å, where Mg had 4 Se at 2.55 Å. At a charge of 0, with one unpaired electron and 44% of the atoms' spin on one Au and one Se, it has 4 Se at 2.54 to 2.57 Å, where Mg had 4 Se at 2.55 Å. At a charge of −1, it has 4 Se at 2.56 Å, where Mg had 4 Se at 2.55 Å.", "The defect's own relaxation in HSE06 gained 0.03 eV at +3, 0.02 eV at +2, 0.02 eV at +1, 0.02 eV at 0 and 0.01 eV at −1. With self-interaction taken out, the study in r²SCAN traps a hole 1.20 eV from the valence-band top, at a charge of 0. Methods can differ by half an eV or more on such a carrier, even on one structure.", "At a charge of 0 the defect can capture an electron from the conduction-band bottom, which frees 1.73 eV. The atoms then move, by 3.8 amu^½ Å in mass-weighted distance, and give 0.29 eV to phonons, so the emission peaks at 1.44 eV. Of that relaxation, 0.11 eV is the correction for the cell's size, mostly for the ions' polarisation beyond it. The motion and its forces are only those within the cell. By the forces that set off that motion, the phonons' mean energy is 20 meV, and so the Huang–Rhys factor is 14. That makes the band 0.18 eV wide at half its height in the cold, and 0.29 eV at 300 K. The two states' parabolas cross 1.8 eV up, which is the classical barrier to capture without light. Any error in HSE06's gap passes into these energies. Stiff modes rule the phonons' mean energy, so the Huang–Rhys factor is a lower bound. This isn't the light of a transition within Au's own d or f shells, which wasn't calculated. This hybrid's light, as it's calculated here, wasn't checked against measurement.", "Where Au has a partly filled d or f shell, its levels are less sure, since its starting structures and spins come from semilocal functionals, and a hybrid too can misplace such a shell.", "HSE06 often makes so wide a gap too narrow, by a few tenths of an eV or, in the widest, by over 2 eV, so levels may lie further from one edge or both than is given, and one just inside the true gap may be missed.", "The search can miss holes that are trapped on separate anions, and the hybrid was given a further start for them only where its notes say so, on one choice of atoms. So a state with several holes may lie lower than any here, by some tenths of an eV or more, which would move or add levels on the valence band's side."], "on DD-RSH-CAM": ["Our DFT code then relaxed the perfect cell and seven of the defect's structures in DD-RSH-CAM, on the same lattice. The perfect cell's atoms moved by up to 0.02 Å, which gained 0.03 eV, and the defect's structures were given the same moves beforehand. The valence-band top and the gap of 3.37 eV are DD-RSH-CAM's by our DFT code for the crystal's own cell, whose atoms were relaxed likewise, but on a k-mesh and with its symmetry kept. That widened the gap by 0.01 eV. DD-RSH-CAM's share of exact exchange falls from 100% at short range to 17% at long range, which is the inverse of the crystal's electronic permittivity, and is half way between at 0.4 Å.", "At each structure's end our DFT code searched for a lower electronic state, with the net spin free. The atoms were held in that search, so it can miss a state that is lower only once they have moved. For the states that count it found none more than 0.03 eV lower.", "With r²SCAN, VASP also relaxed the states that are stable or nearly so in a larger supercell, of 96 atoms whose images lie 14.1 Å apart, and corrected them likewise. That changed their energies by −0.26 eV at +2, −0.12 eV at +1, +0.01 eV at 0 and −0.02 eV at −1. DD-RSH-CAM wasn't run in that cell, and its energies at those charges are given the same changes. Any other charge takes the change of the nearest one that was repeated without a trapped carrier. Where its own hole is spread and not trapped, that state takes the change of the one without it.", "As the Fermi level rises through the gap, the defect's charge goes from +1 to 0, then −1. (+1/0) lies 0.63 eV above the valence-band top and 2.74 eV below the conduction-band bottom. (0/−1) lies 1.17 eV above the valence-band top and 2.20 eV below the conduction-band bottom.", "Counting from the valence-band top, the study from r²SCAN's energies, in HSE06's gap of 2.6 eV, has (+1/0) unsettled at 0.37 eV; (0/−1) at 1.20 eV. That puts (0/−1) 1.44 eV below HSE06's conduction-band bottom. That study's energy at a charge of 0 isn't plain r²SCAN's, whose self-interaction tends to spread a carrier. The trapped hole's energy is taken from its orbital, as calculated in the same structure without that carrier.", "At a charge of +1, with two unpaired electrons and 71% of the atoms' spin on one Au and three Se, it has 4 Se at 2.47 to 2.60 Å, where Mg had 4 Se at 2.53 Å. At a charge of 0, with one unpaired electron and 71% of the atoms' spin on one Au and three Se, it has 4 Se at 2.53 to 2.56 Å, where Mg had 4 Se at 2.53 Å. At a charge of −1, it has 4 Se at 2.57 to 2.59 Å, where Mg had 4 Se at 2.53 Å.", "The defect's own relaxation in DD-RSH-CAM gained 0.04 eV at +3, 0.02 eV at +2, 0.02 eV at +1, 0.01 eV at 0 and 0.00 eV at −1. With self-interaction taken out, the study in r²SCAN traps a hole 1.20 eV from the valence-band top, at a charge of 0. Methods can differ by half an eV or more on such a carrier, even on one structure.", "At a charge of 0 the defect can capture an electron from the conduction-band bottom, which frees 2.20 eV. The atoms then move, by 3.9 amu^½ Å in mass-weighted distance, and give 0.31 eV to phonons, so the emission peaks at 1.89 eV. Of that relaxation, 0.10 eV is the correction for the cell's size, mostly for the ions' polarisation beyond it. The motion and its forces are only those within the cell. By the forces that set off that motion, the phonons' mean energy is 21 meV, and so the Huang–Rhys factor is 14. That makes the band 0.19 eV wide at half its height in the cold, and 0.31 eV at 300 K. The two states' parabolas cross 2.9 eV up, which is the classical barrier to capture without light. Any error in DD-RSH-CAM's gap passes into these energies. Stiff modes rule the phonons' mean energy, so the Huang–Rhys factor is a lower bound. This isn't the light of a transition within Au's own d or f shells, which wasn't calculated. This hybrid's light, as it's calculated here, wasn't checked against measurement.", "Where Au has a partly filled d or f shell, its levels are less sure, since its starting structures and spins come from semilocal functionals, and a hybrid too can misplace such a shell.", "The search can miss holes that are trapped on separate anions, and the hybrid was given a further start for them only where its notes say so, on one choice of atoms. So a state with several holes may lie lower than any here, by some tenths of an eV or more, which would move or add levels on the valence band's side."]}, "run_times": ["HSE06 single point, with a search for lower states, in our DFT code, 2 runs (48 atoms): 62 to 203 s each on 8 vCPUs (AMD EPYC, Intel Xeon).", "HSE06 relaxation, with a search for lower states, in our DFT code, 8 runs (48 atoms): 72 to 1,478 s each on 8 vCPUs (AMD EPYC, Intel Xeon).", "HSE06 band edges of the host in our DFT code, 2 runs (8 atoms): 8 to 10 s each on 16 vCPUs (AMD EPYC).", "HSE06 relaxation of the host's own cell in our DFT code (8 atoms): 14 s on 8 vCPUs (AMD EPYC).", "DD-RSH-CAM single point, with a search for lower states, in our DFT code, 2 runs (48 atoms): 267 to 285 s each on 8 vCPUs (AMD EPYC, Intel Xeon).", "DD-RSH-CAM relaxation, with a search for lower states, in our DFT code, 8 runs (48 atoms): 170 to 1,584 s each on 8 vCPUs (AMD EPYC, Intel Xeon).", "DD-RSH-CAM band edges of the host in our DFT code, 2 runs (8 atoms): 12 to 16 s each on 16 vCPUs (AMD EPYC).", "DD-RSH-CAM relaxation of the host's own cell in our DFT code (8 atoms): 32 s on 8 vCPUs (Intel Xeon).", "HSE06 single point of a reference in our DFT code, 2 runs (1 to 2 atoms): 9 to 37 s each on 8 vCPUs (AMD EPYC, Intel Xeon).", "r²SCAN single point, with a search for lower states, in our DFT code, 4 runs (48 atoms): 40 to 103 s each on 8 vCPUs (AMD EPYC, Intel Xeon).", "r²SCAN single point of a reference in our DFT code, 2 runs (1 to 2 atoms): 3 to 4 s each on 8 vCPUs (AMD EPYC)."]}